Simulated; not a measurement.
{"formula": "MnTiO4", "space_group": "P2/c", "property": "band gap and magnetic moments under pressure", "method": {"name": "r²SCAN+U (U = 1.7 eV on Mn and 1.4 eV on Ti), from cells of slightly less and more volume with the shape and atoms relaxed, at 0 K", "program": "dft", "known_error": "In our tests of r²SCAN on nine mostly stiff crystals without moments, the gap's dE/d ln V was on average 1.0 eV from the measured one and its dE/dP 7 meV per GPa, though a soft crystal's error per GPa can be many times that, and those tests say nothing of a magnet's slopes."}, "notes": ["The remaining notes are on the crystal's structure and ground state.", "In our tests on oxides, the gap in r²SCAN with a U missed measured ones by 0.5 eV on average, and was about as often too wide as too narrow.", "r²SCAN+U can choose the wrong magnetic order, or give one to a crystal that really has none."], "structure": {"cell": {"a": 4.419, "b": 5.4, "c": 4.886, "beta": 91.41}, "sites": [["Mn", "2e", 0, 0.1435, 0.25], ["Ti", "2f", 0.5, 0.6567, 0.25], ["O", "4g", 0.2254, 0.1125, 0.9263], ["O", "4g", 0.2655, 0.3798, 0.4143]], "relaxed_in": "r²SCAN+U (U = 1.7 eV on Mn and 1.4 eV on Ti)", "starting_structure": "a calculated one from the Alexandria database"}, "values": {"gap_slope_with_pressure_meV_per_GPa": 13.8, "gap_slope_with_log_volume_eV": -3.13, "least_direct_gap_slope_with_log_volume_eV": -3.09, "log_moment_slope_with_log_volume": 0.51, "hydrostatic_bulk_modulus_GPa": 227}, "ground_state": {"method": "r²SCAN+U", "program": "dft", "energy_above_hull_meV_per_atom": 28, "band_gap_eV": 1.94, "magnetic_order": "antiferromagnetic"}, "notes_on_the_results": {"notes": ["With 2% less and more volume (steps of 0.02 in ln V), and the shape and atoms relaxed, in the same magnetic order, the pressure changes by +4.78 and −4.31 GPa, which is a bulk modulus of 227 GPa. Each 1% of volume changes a by 0.41%, b by 0.30% and c by 0.30%, and the angles too.", "The r²SCAN+U gap changes by +62 meV when squeezed and by −63 meV when stretched, so dE/d ln V is −3.13 eV and dE/dP is 13.8 meV per GPa.", "The least direct gap changes by +62 meV when squeezed and by −62 meV when stretched, so its dE/d ln V is −3.09 eV and its dE/dP is 13.6 meV per GPa.", "The integral of the spin density's size, which is 0.55 μB per atom, changes by −0.98% when squeezed and by +1.08% when stretched, so d ln m/d ln V is 0.51.", "The remaining notes are on the crystal's structure and ground state.", "Another structure of this formula, one from Alexandria in space group P2_1/c, lies 9 meV per atom below the crystal."]}, "run_times": {"this_property": ["r²SCAN+U relaxation in a fixed cell, 7 runs (24 atoms, 180 k-points, spin-polarised): from 46 s (3 steps) to 62 s (6 steps) on 16 vCPUs (AMD EPYC), summing to 6.4 min.", "r²SCAN+U single point with band energies, 3 runs (24 atoms, 180 k-points, spin-polarised): from 28 s (bands at 47 k-points) to 36 s (bands at 71 k-points) on 16 vCPUs (AMD EPYC), summing to 99 s.", "Together these used 2.1 vCPU-hours."]}}